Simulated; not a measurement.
{"formula": "YSbTe", "space_group": "I4/mmm", "property": "Mössbauer parameters", "of": {"nucleus": "121Sb"}, "method": {"name": "r²SCAN+rVV10", "program": "dft", "known_error": "In our tests its isomer shifts missed 16 measured ones by 0.5 mm/s on average, and its quadrupole couplings missed 83 measured ones of various elements, three of them Sb's, by 10% in the median."}, "notes": ["The parameters are for atoms at rest. Velocities are for the γ ray of 37.13 keV. The coupling is eQVzz, for the ground level's tabulated quadrupole moment Q of −543 mb (Stone, IAEA, INDC(NDS)-0833, 2021).", "The isomer shift is against InSb, from the density at the nucleus by a straight line that is fitted to the measured shifts of 16 sites. In our tests that line put InSb itself at +0.47 mm/s, and not at zero. How well it ranks similar crystals hasn't been tested.", "Spin–orbit coupling is left out, which can move the gradients at and beside Sb and Te. In our tests it moved some heavy elements' by next to nothing, and Bi's in Bi₂Se₃ by over half."], "caution": "The crystal's structure or ground state is in some doubt; see the notes after the results.", "values": {"sites": {"Sb": {"isomer_shift_mm_per_s": -1.16, "quadrupole_coupling_mm_per_s": 18.05, "Vzz_1e21_V_per_m2": -41.2, "asymmetry": 0.15, "Vzz_axis": "along c"}}}, "structure": {"cell": {"a": 4.248, "c": 18.658}, "sites": [["Y", "4e", 0, 0, 0.1393], ["Sb", "4c", 0, 0.5, 0], ["Te", "4e", 0, 0, 0.3113]], "relaxed_in": "r²SCAN+rVV10", "starting_structure": "a calculated one from the Alexandria database"}, "ground_state": {"method": "r²SCAN+rVV10", "program": "dft", "energy_above_hull_meV_per_atom": 24, "magnetic_order": "none"}, "notes_on_the_results": {"notes": ["By Löwdin's projections, Sb's valence shell holds 1.67 s and 3.46 p electrons, of which the p orbital along the axis of Vzz holds 1.45 electrons, and the two across it 1.00 each on average. These counts move charge from anions to cations, so they compare only between sites with like neighbours, and to about 0.03 electron. In our tests such counts followed large changes of a gradient, but not always those of about 10%. In a few test crystals an s electron was worth about −19 mm/s of shift, and a p electron +1.", "The remaining notes are on the crystal's structure and ground state.", "The crystal lies 24 meV per atom above another structure of this formula, one built by analogy with a form of LaSbTe, in space group Pnma."]}, "run_times": {"this_property": ["r²SCAN+rVV10 single point with electric field gradients (6 atoms, 2,352 k-points): 11 s on 16 vCPUs (AMD EPYC).", "r²SCAN+rVV10 single point with electric field gradients (6 atoms, 1,125 k-points): 18 s on 4 vCPUs (Intel Xeon).", "r²SCAN+rVV10 single point (6 atoms, 512 k-points): 23 s on 4 vCPUs (Intel Xeon).", "Together these used 5.7 vCPU-minutes."]}}